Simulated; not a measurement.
{"formula": "ZnAl2GeN4", "space_group": "I-42m", "property": "point defect", "of": {"defect": "Li on Zn's site"}, "method": {"name": "HSE06 supercell at one k-point, with the atoms held where r²SCAN left them after a search in PBEsol, and corrected for its size", "program": "VASP 6.6.1, with our DFT code for the band gap and the permittivities, and pydefect 0.10.1 for the correction", "known_error": "Only two deep acceptors' levels were checked, which were 0.06 and 0.13 eV deeper than measured; it binds localised holes less deeply than our study in r²SCAN, by up to 2 eV in the widest gaps."}, "notes": ["Charges from +1 to −1 were calculated, in a supercell of 80 atoms whose images lie 9.8 Å apart. There, at one mean-value k-point, away from Γ, VASP relaxed nine defect structures with PBEsol, and then, with r²SCAN, the best at each charge that the defect held. A relaxation stops, often at its first step in the second functional, once it is predicted to gain under 4 meV more in the first or 8 meV in the second, and that gain is counted. One that runs out of steps may have up to 50 meV left. The size correction (after Kumagai and Oba) uses a static permittivity of 8.8 to 9.0 by axis.", "Only the nearest neighbours are listed, so longer bonds may be left out.", "The remaining notes are on the crystal's structure and ground state.", "The gap in r²SCAN is typically 20 to 30% too narrow, by our tests."], "caution": "Some of these results are doubtful; see the notes after them.", "structure": {"cell": {"a": 4.462, "c": 8.725}, "sites": [["Zn", "2a", 0, 0, 0], ["Al", "4d", 0, 0.5, 0.25], ["Ge", "2b", 0, 0, 0.5], ["N", "8i", 0.2334, 0.2334, 0.3693]], "relaxed_in": "r²SCAN", "starting_structure": "a calculated one from the Alexandria database"}, "values": {"host_band_gap_eV": 4.23, "stable_charges": [0, -1], "further_charges_may_be_stable": true, "transition_levels": [{"charges": "0/-1", "above_valence_band_eV": 0.75, "below_conduction_band_eV": 3.48}]}, "ground_state": {"method": "r²SCAN", "program": "our DFT code", "energy_above_hull_meV_per_atom": 9, "magnetic_order": "none"}, "notes_on_the_results": {"notes": ["VASP then ran HSE06 on two of the defect's structures and on the perfect cell, with the atoms held. Those are the states that were stable in r²SCAN or might become so, and the hybrid hasn't tested any other charge. The valence-band top is the perfect cell's highest level, moved by r²SCAN's step from its k-point to the true top, and the gap of 4.2 eV is HSE06's by our DFT code.", "As the Fermi level rises through the gap, the defect's charge goes from 0 to −1. (0/−1) lies 0.75 eV above the valence-band top and 3.48 eV below the conduction-band bottom. No positive state was found to be stable in the gap (but no starting structure put a second hole into the first one's distortion).", "Counting from the valence-band top, the study from r²SCAN's energies, in the same gap, has (0/−1) at 0.95 eV. That study's energy at a charge of 0 isn't plain r²SCAN's, whose self-interaction tends to spread a carrier. The trapped hole's energy is taken from its orbital, as calculated in the same structure without that carrier.", "At a charge of −1, it has 4 N at 2.02 to 2.05 Å, where Zn had 4 N at 2.03 Å. At a charge of 0, with one unpaired electron and 65% of the atoms' spin on one N, it has 4 N at 1.98 to 2.35 Å, where Zn had 4 N at 2.03 Å.", "With self-interaction taken out, the study in r²SCAN traps a hole 0.95 eV from the valence-band top, at a charge of 0. Methods can differ by half an eV or more on such a carrier, even on one structure.", "HSE06 often makes so wide a gap too narrow, by a few tenths of an eV or, in the widest, by over 2 eV, so levels may lie further from one edge or both than is given, and one just inside the true gap may be missed."]}, "run_times": {"this_property": ["Our DFT code, r²SCAN single point (8 atoms, 5×5×5 k-mesh): 6 s on 4 vCPUs (Intel Xeon Platinum 8259CL).", "Our DFT code, HSE06 single point (8 atoms, 75 k-points): 10 s on 16 vCPUs (AMD EPYC).", "Our DFT code, r²SCAN single point with band energies (8 atoms, 245 k-points, bands at 4 k-points): 5 s on 4 vCPUs (Intel Xeon 6975P-C).", "Our DFT code, r²SCAN DFPT Γ-point phonons, permittivity and Born charges with their ground state (8 atoms, 5×5×5 k-mesh, further k-points of its own for the field's response): 36 s on 4 vCPUs (Intel Xeon Platinum 8375C).", "pydefect, finite-size charge corrections, 12 runs: 2 to 3 s each on 4 vCPUs, summing to 26 s.", "Its runs, timed or not, include those on the perfect crystal, and the semilocal search for the defect's structures."]}}